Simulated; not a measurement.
{"formula": "CeAc2UN4", "space_group": "P2/m", "property": "magnetic ground state among collinear orders", "method": {"name": "r²SCAN", "program": "dft", "known_error": "On compounds of Ce, Yb and the actinides in our tests, it told rightly whether a magnet has a net moment or is an antiferromagnet in 29 of 41, and gave moments to 30 of 43 that have no magnetic order."}, "notes": ["The moments are spins alone, and a site's is that within a sphere whose radius is about 0.4 of its atom's shortest bond.", "A label such as N1 counts that element's sites, in the structure's order.", "The values with spin–orbit coupling rest on a further run, with no atom moved and the spins started along c. All the others leave it out. A small change in an actinide's spin doesn't show that the coupling matters little.", "r²SCAN leaves the 4f electron of trivalent Ce at the Fermi level, which can make an insulator a metal. A partly filled 4f shell has several states in r²SCAN, and a calculation can end in one that is up to 0.1 eV per atom above the lowest.", "A partly filled 5f shell has several states in r²SCAN, and a calculation can end in one that is up to 0.1 eV per atom above the lowest, with another gap and another ranking of the magnetic orders. In our tests, r²SCAN's volumes for metals with moments on uranium ran from 4% too small to 7% too large. In our tests against measurement, r²SCAN bound U₂N₃ too strongly, by 0.12 to 0.15 eV per atom, though it had UN's formation energy right.", "The moments on uranium are the spins alone, without the orbital moment, which opposes the spin and is usually as large or larger. The real moments on uranium, and their order, may be quite different, and in many such metals they vanish.", "DFT can miss strong correlation in the 5f bands of uranium, so the real states at the Fermi level may be quite different.", "r²SCAN can give a metal moments that are too large, or that the real one lacks, and can choose the wrong order.", "The moment on Ce is the spin alone, without the orbital moment, which opposes the spin and is usually larger."], "caution": "Some of these results are doubtful; see the notes after them.", "values": {"magnetic_order": "antiferromagnetic", "kind_of_order_is_decided_in_this_method": true, "net_moment_μB_per_formula_unit": 0.0, "site_moments_μB": {"Ce": [0.57, -0.57], "U": [0.83, -0.83], "N1": [0.03, -0.03]}, "with_spin_orbit": {"sizes_of_spin_moments_μB": {"Ce": 0.54, "U": 0.72}}, "without_it_on_the_same_k_points": {"sizes_of_spin_moments_μB": {"Ce": 0.57, "U": 0.83}}, "list_of_orders": [{"order": "the ground state's order (spins opposed in none of the U–U pairs at 3.65 Å, none at 6.31 Å, all at 6.48 Å and all of the Ce–U pairs at 3.65 Å)", "energy_meV_per_magnetic_atom": -2.0}, {"order": "Ce opposed to U (spins opposed in none of the U–U pairs at 3.65 Å, none at 6.31 Å, none at 6.48 Å and all of the Ce–U pairs at 3.65 Å)", "energy_meV_per_magnetic_atom": 0}, {"order": "spins opposed in all of the U–U pairs at 3.65 Å, all at 6.31 Å, all at 6.48 Å and half of the Ce–U pairs at 3.65 Å", "energy_meV_per_magnetic_atom": 1.6}]}, "structure": {"cell": {"a": 6.317, "b": 3.653, "c": 6.473, "beta": 108.71}, "sites": [["Ce", "1a", 0, 0, 0], ["Ac", "1f", 0, 0.5, 0.5], ["Ac", "1g", 0.5, 0, 0.5], ["U", "1e", 0.5, 0.5, 0], ["N", "2m", 0.2883, 0, 0.8058], ["N", "2n", 0.2622, 0.5, 0.1981]], "relaxed_in": "r²SCAN", "starting_structure": "a calculated one from the Alexandria database"}, "ground_state": {"method": "r²SCAN", "program": "dft", "energy_above_hull_meV_per_atom": 5}, "notes_on_the_results": {"notes": ["By their coarse meshes of k-points, the list's energies can be several meV off.", "U spins are parallel out to 6.32 Å, and opposed in all of the U–U pairs at 6.47 Å and in none at 7.30 Å. Ce spins are parallel out to 6.32 Å, and opposed in all of the Ce–Ce pairs at 6.47 Å and in none at 7.30 Å.", "This is the lowest state found from 11 collinear starts. The list's distances and energies, per Ce or U atom, are from rougher runs with fewer k-points, on the structure relaxed from parallel spins. With the two compared states relaxed and with the full k-points, this state lies 0.8 meV per Ce or U atom below the state that parallel spins led to. Some spins of a parallel start turned over by themselves, so there is no relaxed parallel state to compare with. The list leaves out further states, from +3.1 up."]}}